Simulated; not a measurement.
{"property": "core-level binding energies and their shifts (XPS)", "surface": "Si(111), with one H on each top Si atom", "species": "Br2 (bromine), after a reaction on the surface. It is split into 2 × Br (bonded to the surface's Si). Within the adsorbate 1 Br–Br bond opened. Within the slab 1 Si–Si and 1 Si–H bonds opened and 1 Si–H bond formed.", "structure_from": "r²SCAN+rVV10 in our DFT code relaxed it, after a search with a learned potential. That search was for the whole adsorbate and met this product on the way, so other products may lie lower, and the barrier to it wasn't calculated. In that functional it lies at -1.94 eV from the clean slab and the free adsorbate.", "series": ["Core levels of the products of the adsorption of the halogens on Si(111), with one H on each top Si atom, changing the halogen"], "slab": "The slab was cut from the bulk crystal, with 3 bilayers and an H-capped back. The lowest bilayer and its H are held. Here its cell has 54 Si, 18 H and 2 Br in all, on 1.15 nm², which makes 0.87 of the added species per nm².", "definition": "A binding energy is the energy that takes one electron out of that atom's core shell, with the other electrons relaxed and the nuclei held, as in the main line of an X-ray photoelectron spectrum (XPS). It counts from the clean face's vacuum level, with the substrate's own lines held where they are on the clean face, as spectra are aligned in practice. A measured spectrum counts from the sample's Fermi level, and so lies several eV lower, so it's the distances between the lines here, the substrate's included, that compare with one. A shift is this line less the other, so that a positive one is a higher binding energy. Its initial-state part is the change in the depth of the shell's Kohn–Sham level without a hole, and its final-state part is the rest, which is negative where the hole is better screened. Satellites, multiplets and vibrations are left out.", "method": "Plane-wave PAW DFT in VASP 6.6.1, in r²SCAN, HSE06 and PBEsol, all on that one structure, with a cutoff of 450 eV, real-space projectors, Gaussian smearing of 0.05 eV, a shifted 2×2 mesh, and the Coulomb kernel cut off across the vacuum. The PAW files are Si_GW, H and Br_GW. Each energy is the difference of two self-consistent total energies, with and without the hole (ΔSCF). The hole is spherical and has no spin, and the rest of the core is frozen. The runs have no spin. The electron leaves the slab. Our own classical correction turns the thin slab, with a hole in every cell, into a thick solid with one hole. It treats the hole as a charge in a layered dielectric (after Komsa and Pasquarello, Phys. Rev. Lett. 110, 095505, 2013), whose permittivity is the slab's own answer to a field in r²SCAN. With a hole the bands' fillings are held, with few or no empty bands, so VASP's warnings of too few bands and of their order are expected. The energy is minimised until a step gains under 3 meV, or for at most 16 steps (twice, if those still gain over 30), in PBEsol from the ground state's orbitals, and then in each other functional from the last one's. That aims at the state which grows out of the ground state, though where the hole pulls an empty level down, electrons can drift into it. HSE06 took one point of that mesh, plus r²SCAN's change from there to the whole mesh. Charges are Bader's, from critic2, and count the hole's own. They're only a rough guide to a shift, since a hole makes its atom's basin swell, and the border between two atoms of one element moves easily. So a species' gain of Bader electrons overstates what the hole draws from the slab, most of all where its atom is bonded to the surface. A bond here is a distance within about 0.4 Å of the sum of two covalent radii.", "scale": "The calculation gives only differences, so each functional is made to match one measured line of each element, which no shift depends on: Br 3d5/2 at 77.36 eV in HBr gas (as given by Beach, 1985); Si 2p3/2 at 107.1 eV in SiH4 gas (our estimate from the 107.3 eV that Ozaki et al., 2016 give for Si 2p, which we take for the doublet's centre).", "known_errors": "Our lab check was on bare and ended faces of Si, Ge, diamond and SiC, small organic molecules on Si and Ge, and bare III–V faces. r²SCAN missed 31 measured shifts between two lines of one element in one sample by 0.12 eV on average, or 25% of their mean size (HSE06 by 0.12 eV and PBEsol by 0.14 eV), and by 0.6 at most, and had the right sign in 24 of the 25 of 0.2 eV or more. It missed 6 distances between lines of unlike elements by 0.17 eV on average, or 0.06% (HSE06 by 0.16 eV and PBEsol by 0.24 eV), and by 0.3 at most. In a change of those from one species or surface to another it missed by 0.23 eV, or 25% of the changes' mean size. That met our own marks. It had no case like this one, with such a species on this sort of substrate, so these values' errors may be larger. On the molecules by which we chose the PAW files, r²SCAN's shifts differed on average from those of all-electron PySCF, whose whole core relaxes, by 0.08 eV for Br (3%; 4 molecules; 0.01 eV in the final-state part alone) and 0.18 eV for Si (7%; 6 molecules; 0.11 eV in the final-state part alone). In tests on a few insulators and semiconductors, a line moved by 0.03 eV on average and 0.16 at most with the holes twice as far apart, at the same coverage (21 holes, in PBEsol); by 0.03 eV on average and 0.10 at most with a thicker slab (9 holes, in PBEsol); by 0.01 eV on average and 0.08 at most with a finer k-mesh (15 holes, in PBEsol); by 0.03 eV on average and 0.13 at most with a cutoff of 600 eV and exact projectors (9 holes, in r²SCAN). No shift of a surface species from a free molecule was checked against measurements, and such a one also has the error of the face's vacuum level. The lines are for this coverage, and include the field of the species in the other cells. In three PBEsol tests outside metals, a quarter of the coverage moved a line by 0.14 to 0.37 eV, or 14 to 27% of the species' change to the vacuum level. A line also depends on its structure: bonds 0.02 Å shorter moved one molecule's Hf 4f by 0.22 eV.", "substrate": {"about": "Its own lines are of a hole on one atom near the clean slab's middle, which is only 4 Å under its outermost atoms, moved by their initial-state shifts to the mean of that element's atoms there.", "binding_energy_eV": {"Si 2p3/2": {"r²SCAN": 103.99, "HSE06": 104.06, "PBEsol": 104.13}}, "electronic_permittivity_in_the_slab's_middle_in_r²SCAN": 10.4, "change_of_the_vacuum_level_from_the_clean_face's_in_r²SCAN_eV": 0.36}, "lines": [{"line": "Br 3d5/2", "atom": "Br1", "which_is": "Br, bonded to Si of the surface", "atoms_like_it_with_itself": 2, "bond_lengths_ang": {"surface Si": [2.25]}, "height_over_the_clean_face's_outermost_heavy_atom_ang": 2.2, "binding_energy_eV": {"r²SCAN": 73.96, "HSE06": 73.93, "PBEsol": 73.95}, "shifts": [{"from": "free Br2's Br bonded to Br", "eV": {"r²SCAN": -3.52, "HSE06": -3.51, "PBEsol": -3.52}, "initial-state_part_in_r²SCAN_eV": -1.36, "final-state_part_in_r²SCAN_eV": -2.16}], "in_r²SCAN": {"bader_charge_without_and_with_the_hole_e": [-0.67, 0.03], "species'_gain_of_bader_electrons_with_the_hole": 0.29, "correction_for_the_hole's_images_already_included_eV": 2.63}}, {"line": "Si 2p3/2", "atom": "Si2", "which_is": "surface Si bonded to 3 Si, and to Br of the species", "atoms_like_it_with_itself": 1, "bond_lengths_ang": {"Si": [2.33, 2.33, 2.34], "species Br": [2.25]}, "height_over_the_clean_face's_outermost_heavy_atom_ang": -0.1, "binding_energy_eV": {"r²SCAN": 104.73, "HSE06": 104.8, "PBEsol": 104.79}, "shifts": [{"from": "the substrate's own line", "eV": {"r²SCAN": 0.74, "HSE06": 0.74, "PBEsol": 0.66}, "initial-state_part_in_r²SCAN_eV": 0.56, "final-state_part_in_r²SCAN_eV": 0.18}], "in_r²SCAN": {"bader_charge_without_and_with_the_hole_e": [0.49, -0.85], "correction_for_the_hole's_images_already_included_eV": 2.38}}, {"line": "Si 2p3/2", "atom": "Si3", "which_is": "surface Si bonded to H and 3 Si", "atoms_like_it_with_itself": 1, "bond_lengths_ang": {"H": [1.49], "Si": [2.32, 2.33, 2.33]}, "height_over_the_clean_face's_outermost_heavy_atom_ang": -0.8, "binding_energy_eV": {"r²SCAN": 103.98, "HSE06": 104.05, "PBEsol": 104.08}, "shifts": [{"from": "the substrate's own line", "eV": {"r²SCAN": -0.01, "HSE06": -0.01, "PBEsol": -0.05}, "initial-state_part_in_r²SCAN_eV": -0.19, "final-state_part_in_r²SCAN_eV": 0.18}], "in_r²SCAN": {"bader_charge_without_and_with_the_hole_e": [0.53, -0.83], "correction_for_the_hole's_images_already_included_eV": 2.34}}, {"line": "Si 2p3/2", "atom": "Si4", "which_is": "surface Si bonded to H and 2 Si, and to Br of the species", "atoms_like_it_with_itself": 1, "bond_lengths_ang": {"H": [1.49], "Si": [2.35, 2.36], "species Br": [2.25]}, "height_over_the_clean_face's_outermost_heavy_atom_ang": 0.6, "binding_energy_eV": {"r²SCAN": 104.91, "HSE06": 104.98, "PBEsol": 104.93}, "shifts": [{"from": "the substrate's own line", "eV": {"r²SCAN": 0.92, "HSE06": 0.92, "PBEsol": 0.81}, "initial-state_part_in_r²SCAN_eV": 0.59, "final-state_part_in_r²SCAN_eV": 0.33}], "in_r²SCAN": {"bader_charge_without_and_with_the_hole_e": [1.14, 0.0], "correction_for_the_hole's_images_already_included_eV": 2.42}}], "agreement_of_the_functionals": {"shifts_whose_sign_they_agree_on": 3, "shifts_whose_sign_they_disagree_on": 0, "other_shifts_within_0.1_eV_of_zero_in_one_or_more": 1, "their_mean_span": "0.06 eV, or 5% of the shifts' mean size"}, "clean_face's_top_atoms'_binding_energies_in_r²SCAN_eV": ["Si bonded to H and 3 Si, 0.0 Å deep: 104.18", "Si bonded to 4 Si, 0.8 Å deep: 104.00"], "structure": {"about": "In Å, with z along the outward normal. The atoms with lines are numbered, and the rest of the species and the slab's nearest atoms follow.", "cell_ang": [[11.531, 0.0, 0.0], [-5.766, 9.986, 0.0], [0.0, 0.0, 21.0]], "atoms": ["Br1 0.00 0.00 0.00", "Si2 -3.34 -0.49 -2.26", "Si3 -1.49 0.69 -3.06", "Si4 1.27 -0.87 -1.63", "Br -3.61 -0.47 -0.03", "H -0.22 -0.05 -2.86", "H 2.31 -1.50 -0.76", "Si -1.39 2.86 -2.21", "Si -1.49 0.68 -5.39", "Si -5.20 0.65 -3.05", "Si -3.31 -2.72 -2.98", "Si 2.53 0.63 -2.92", "Si 0.56 -2.74 -2.89", "H -1.46 2.87 -0.72", "Si -7.05 -0.46 -2.22", "Si 2.49 -3.89 -2.22", "H -7.00 -0.41 -0.74", "H 2.50 -3.97 -0.73"]}, "run_times": ["the ground state of a slab in VASP, in PBEsol and then r²SCAN, with its answer to a field (74 atoms): 501 s on 16 vCPUs (AMD EPYC).", "the ground state of a slab in VASP, in PBEsol and then r²SCAN and then HSE06 (74 atoms): 335 s on 16 vCPUs (AMD EPYC).", "a core hole of a slab in VASP, in PBEsol and then r²SCAN, 4 runs (74 atoms): 185 to 211 s each on 16 vCPUs (AMD EPYC, Intel Xeon).", "a core hole of a slab in VASP, in PBEsol and then r²SCAN and then HSE06, 4 runs (74 atoms): 233 to 418 s each on 16 vCPUs (AMD EPYC, Intel Xeon)."]}